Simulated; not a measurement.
{"formula": "Ba2NiO4", "space_group": "I4/mmm", "property": "magnetic ground state among collinear orders", "method": {"name": "r²SCAN", "program": "dft", "known_error": "On oxides and halides that come out as metals without a U in our tests, it told rightly whether a magnet has a net moment or is an antiferromagnet in 25 of 44, and gave moments to 32 of 38 that have no magnetic order. Its competing phases and elements may have used any of our builds. Put on one zero, their energies agreed within 0.13 meV per atom in nine of ten, but about one magnetic run in fifty ended in another state."}, "notes": ["The moments are spins alone, and a site's is that within a sphere whose radius is about 0.4 of its atom's shortest bond.", "A label such as O1 counts that element's sites, in the structure's order.", "Moments that are too large can reverse the polarisation's sign, as they do in iron.", "In our tests r²SCAN made most magnetic metals' net moments too large, a few by over half. A weak moment can be several times too large, and even a large one may not be real.", "Without a U, r²SCAN can turn an insulating oxide or halide with moments into a metal."], "caution": "Some of these results are doubtful; see the notes after them.", "values": {"magnetic_order": "ferromagnetic", "kind_of_order_is_decided_in_this_method": false, "net_moment_μB_per_formula_unit": 0.74, "magnetisation_T": 0.085, "site_moments_μB": {"Ni": 0.7, "O1": -0.04, "O2": 0.04}, "spin_polarisation_at_fermi_level_percent": -65, "list_of_orders": [{"order": "parallel spins", "energy_meV_per_magnetic_atom": 0}, {"order": "spins opposed in none of the Ni–Ni pairs at 3.96 Å and all at 7.08 Å", "energy_meV_per_magnetic_atom": 2.1}, {"order": "spins opposed in 1/4 of the Ni–Ni pairs at 3.96 Å and 1/4 at 7.08 Å (0.5 μB on Ni)", "energy_meV_per_magnetic_atom": 43}, {"order": "spins opposed in half of the Ni–Ni pairs at 3.96 Å and half at 7.08 Å (0.4 μB on Ni)", "energy_meV_per_magnetic_atom": 52}]}, "structure": {"cell": {"a": 3.955, "c": 13.028}, "sites": [["Ba", "4e", 0, 0, 0.3587], ["Ni", "2a", 0, 0, 0], ["O", "4c", 0, 0.5, 0], ["O", "4e", 0, 0, 0.145]], "relaxed_in": "r²SCAN", "starting_structure": "a calculated one from the Alexandria database"}, "ground_state": {"method": "r²SCAN", "program": "dft", "energy_above_hull_meV_per_atom": 100}, "notes_on_the_results": {"notes": ["By their coarse meshes of k-points, the list's energies can be several meV off.", "The polarisation is averaged over about 0.1 eV, and is negative since it favours the minority spin.", "Learned potentials relaxed some other structures of this formula and put them higher, and DFT didn't calculate them, so one may still be lower.", "The magnetic order is undecided, since the lowest states are too close to rank with confidence. One of them has opposed spins and no net moment, and the values are for another. The pairs that O bridges at over 140° are Ni–O–Ni at 3.95 Å (180°).", "This is the lowest state found from ten collinear starts. The list's distances and energies, per Ni, are from rougher runs with fewer k-points, on the structure relaxed from parallel spins. With the two compared states relaxed and with the full k-points, the best other state lies 0.1 meV per Ni higher. The list leaves out the state without moments, which lies at +62."]}}